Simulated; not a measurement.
{"formula": "YGaBr", "space_group": "P-3m1", "property": "band gap", "method": {"name": "HSE06, without phonons or spin–orbit coupling", "program": "dft", "known_error": "In our tests HSE06 closed several narrow gaps, of up to 0.3 eV, and an optical one of 0.75 eV. A zero can also be false where the real crystal has a lower symmetry."}, "notes": ["The calculation keeps the crystal's symmetry, so it could miss a gap that needs orbitals or charges to order, or atoms to pair."], "values": {"band_gap_eV": 0.0}, "structure": {"cell": {"a": 4.083, "c": 10.683}, "sites": [["Y", "2c", 0, 0, 0.1913], ["Ga", "2d", "1/3", "2/3", 0.0315], ["Br", "2d", "1/3", "2/3", 0.644]], "relaxed_in": "r²SCAN+rVV10", "starting_structure": "a calculated one, made by putting other elements into a structure from the Materials Project or the Crystallography Open Database and relaxing it with the learned potential PET-OMat"}, "ground_state": {"method": "r²SCAN+rVV10", "program": "dft", "energy_above_hull_meV_per_atom": 0, "band_gap_eV": 0.0, "magnetic_order": "none"}, "notes_on_the_results": {"notes": ["The valence and conduction bands overlap, by at least 0.15 eV."]}, "run_times": {"this_property": ["HSE06 single point with band energies (6 atoms, 144 k-points, bands at 3 k-points): 14 s on 16 vCPUs (AMD EPYC)."]}}